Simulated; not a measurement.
{"formula": "Mg3(BO3)2", "space_group": "R-3c", "property": "spin–orbit splittings at the band edges", "method": {"name": "r²SCAN with spin–orbit coupling", "program": "dft", "known_error": "In our tests on 11 semiconductors with no atom heavier than tellurium, r²SCAN's split-off energies were typically 5% under the measured ones (in Carrier and Wei, arXiv:cond-mat/0403409), while its gaps are usually too narrow, and its spin splittings have had only one test against measurement (Sakano et al., arXiv:1205.3005)."}, "notes": ["The bands, and so the gap, were made self-consistent with spin–orbit coupling, with no atom moved.", "The crystal has an inversion, which with time reversal keeps every level twofold, so no band's spins are split.", "The remaining notes are on the crystal's structure and ground state.", "The gap in r²SCAN is typically 20 to 30% too narrow, by our tests."], "values": {"r²SCAN_gap_without_the_coupling_eV": 4.95, "r²SCAN_gap_with_the_coupling_eV": 4.95, "valence_top_at": "Γ", "conduction_bottom_at": "Γ", "valence_spin_splitting_meV": 0, "valence_spin_splitting_coefficient_α_eV_Å": 0, "conduction_spin_splitting_meV": 0, "conduction_spin_splitting_coefficient_α_eV_Å": 0}, "structure": {"cell": {"a": 8.016, "c": 10.94}, "sites": [["Mg", "18e", 0.3523, 0, 0.25], ["B", "12c", 0, 0, 0.1207], ["O", "36f", 0.0188, 0.1791, 0.3833]], "relaxed_in": "r²SCAN", "starting_structure": "a guess, made by putting other elements into another crystal's structure, and relaxing or resizing it with learned potentials"}, "ground_state": {"method": "r²SCAN", "program": "dft", "energy_above_hull_meV_per_atom": 172, "magnetic_order": "none"}, "notes_on_the_results": {"notes": ["Without the coupling, neither edge is a threefold level that lies clear of the other bands, so no split-off energy is given.", "The remaining notes are on the crystal's structure and ground state.", "The crystal lies 172 meV per atom above another structure of this formula, a measured one (COD 9011448) in space group Pnnm."]}, "run_times": {"this_property": ["r²SCAN+SOC single point with band energies (22 atoms, 54 k-points, with a search for the band edges over many further k-points): 10 s on 16 vCPUs (AMD EPYC)."]}}